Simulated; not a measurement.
{"formula": "ZnMnF6", "space_group": "R-3", "property": "Bader charges", "method": {"name": "r²SCAN+U (U = 1.7 eV on Mn), with Bader's analysis of the density", "program": "our DFT code", "known_error": "In our tests on over 100 crystals, our DFT code's and VASP's mean charges of an element differed by 0.01 e in the median, and by about 0.3 e at most, in perchlorates, where our DFT code's match a calculation with all the electrons."}, "notes": ["A Bader charge is not an oxidation state: in a salt it's usually smaller, and in an alloy it also counts how the atoms share the space.", "Our own script averages the atoms' charges, and gives any maximum of the density on a bond between two like atoms of a non-metal or metalloid to those atoms.", "The remaining notes are on the crystal's structure and ground state.", "In our tests on five chlorides and bromides, the gap in r²SCAN with a U was up to 1.5 eV too narrow. We have tested no fluoride, whose gap may be several eV too narrow.", "r²SCAN+U can choose the wrong magnetic order, or give one to a crystal that really has none."], "structure": {"cell": {"a": 4.939, "c": 13.283}, "sites": [["Zn", "3a", 0, 0, 0], ["Mn", "3b", 0, 0, 0.5], ["F", "18f", 0.0207, 0.3823, 0.2457]], "relaxed_in": "r²SCAN+U (U = 1.7 eV on Mn)", "starting_structure": "a calculated one from the Materials Project"}, "values": {"mean_charges_e": {"Zn": 1.59, "Mn": 2.3, "F": -0.65}, "mean_basin_volumes_Å3": {"Zn": 8.3, "Mn": 6.2, "F": 13.2}}, "ground_state": {"method": "r²SCAN+U", "program": "our DFT code", "energy_above_hull_meV_per_atom": 0, "magnetic_order": "ferromagnetic"}, "run_times": {"this_property": ["Our DFT code, r²SCAN+U single point with Bader charges (8 atoms, 8×8×8 k-mesh, spin-polarised): 37 s on 4 vCPUs (AMD EPYC)."]}}